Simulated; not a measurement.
{"fragment": "cyclo[C(CHCH)CCHCHCH]", "formula": "C7H5", "face": "Ir(211)", "about": "Part of a network of reactions for the thermal atomic layer deposition of Ir on itself. The slab was cut from the crystal at rev-vdW-DF2's lattice (a = 3.859 Å), and is 8.5 Å thick, with its lowest 50% of atoms held. It has (111) terraces three atoms wide, between (100) steps. In rev-vdW-DF2's tests of this slab with Cl, CO and an adatom, a finer k-mesh than the energies' moved an energy of adsorption by up to 0.008 eV (0.4%), a wider cell (where the site was the same) by 0.009 eV (0.5%), and more held layers by 0.02 eV (1.2%), where the percentages are of those energies' mean size.", "method": "Plane-wave PAW DFT. rev-vdW-DF2 made the structures and vibrations, from starts that learned potentials proposed, and r²SCAN+rVV10, optB88-vdW and RPBE are single points on those structures. optB88-vdW is close kin to rev-vdW-DF2, so their agreement shows little, and RPBE has no dispersion, so it binds large fragments too weakly. A star marks what is adsorbed. Each fragment is alone in its cell on a clean face, where a film that grows is crowded and rough. Energies are electronic, with no zero-point energy unless they say so. The slab is Ir72, with its lowest 36 atoms held, in a cell of 1.09 nm² by 25 Å, with a dipole correction. Its k-mesh is 2×2 shifted for structures and 3×3 shifted for energies, which are extrapolated from a Gaussian smearing of 0.2 eV. Each energy had a search for lower electronic states. rev-vdW-DF2's also tested for a magnet, and the other methods have spin only where it found one. Free molecules and solids were relaxed in rev-vdW-DF2 too, in cells and meshes of their own, and each method has one cutoff for them and the slab. Atoms count as bonded within 1.22 times the sum of their covalent radii plus 0.1 Å, and hollows of different stacking aren't told apart. Wavenumbers are with the slab held still, so by the reduced mass the stretch of a bond to one of its atoms is too low, by up to about half where that atom is much the lighter.", "search": "The learned potential PET-MAD relaxed 112 starts, which were made by docking it at random sites. It then tried 96 changes to the lowest. Another learned potential relaxed 144 more starts. DFT relaxed 3 of the proposed structures.", "known_errors": ["Against 9 binding energies of H, O and small molecules on Ru, Rh and Ir, derived from measurements, the mean absolute error was 0.33 eV (29% of the mean size) in rev-vdW-DF2, 0.49 (43%) in r²SCAN+rVV10, 0.33 (29%) in optB88-vdW and 0.29 (25%) in RPBE. In rev-vdW-DF2, all of them were too strong. RPBE's error is mostly that of NH₃ and two alkanes, which it binds too weakly or not at all. In rev-vdW-DF2, 7 differences between them of over 0.2 eV (0.61 on average) were 25% off, and 100% had the right sign. So rev-vdW-DF2 missed our pass mark (0.2 eV and 25%, with differences under 50% off and 85% right in sign). Trends between faces are barely tested. No measured case had a halogen, a precursor or a large ligand, or was on Mo or a compound.", "A random 75 early fragments were searched again, about three times as hard and from another seed. In rev-vdW-DF2 that found a state over 0.1 eV lower (3% of a mean formation energy) in 6 of them, by at most 0.8 eV. The larger ones among them had had about 50 to 65 starts on PET-MAD, where later ones have 112."], "first_starts_that_became_something_else_on_PET-MAD": {"cyclo[C(CCH)CCHCHCH]* + H*": 3, "cyclo[C(CHCH)CCCHCH]* + H*": 2, "[C]1[C]2[CH][CH][CH]1[CH][CH]2*": 1, "[C]1[CH][CH][CH][C]12[CH][CH]2*": 1, "others": 2}, "formation_energy_eV": {"reaction": "7 CH4(g) → cyclo[C(CHCH)CCHCHCH]* + 11.5 H2(g)", "rev-vdW-DF2": 5.85, "r²SCAN+rVV10": 6.41, "optB88-vdW": 6.19, "RPBE": 8.77, "range": "2.92 eV, 43% of their mean size (0.56 eV without RPBE)", "signs": "agree"}, "in_rev-vdW-DF2": {"bonded": "C to 2 Ir (×2); C to 1 Ir (×5)", "bonds_to_the_slab_Å": {"C1–Ir(s)": [2.1, 2.14], "C3–Ir(s)": [2.22], "C5–Ir(s)": [2.32], "C6–Ir(s)": [1.99, 2.48], "C7–Ir(s)": [2.46], "C9–Ir(s)": [2.17], "C11–Ir(s)": [2.09]}, "own_bonds_Å": {"C1–C3": 1.5, "C3–C5": 1.5, "C5–C6": 1.46, "C6–C7": 1.46, "C7–C9": 1.46, "C5–C11": 1.49, "C9–C11": 1.49}, "bader_charge_e": -0.6, "bader_charges_e": {"C1": -0.24, "C3": -0.06, "C5": -0.09, "C6": -0.17, "C7": -0.11, "C9": -0.11, "C11": -0.11}, "work_function_eV": {"clean": 5.53, "with_it": 4.71}, "d_band_centre_of_the_bonded_atoms_when_clean_eV": -2.12, "largest_move_of_a_slab_atom_Å": 0.13, "wavenumbers_cm-1": "154 208 238 281 330 363 419 457 499 545 564 611 680 759 772 820 830 874 884 902 933 985 1007 1065 1108 1152 1188 1231 1264 1270 1294 2924 2958 3031 3044 3090", "poses_and_their_eV_above_it_on_the_structures_mesh": [["C to 2 Ir (×2); C to 1 Ir (×5)", 0.0], ["C to 2 Ir (×2); C to 1 Ir (×4)", 0.41], ["C to 2 Ir (×2); C to 1 Ir (×2)", 0.94]], "structure_Å": "C1 0.00 0.00 0.72; H2 -0.51 0.78 1.31; C3 1.46 -0.08 1.03; H4 1.75 0.46 1.95; C5 2.11 -1.43 0.94; C6 3.51 -1.67 0.62; C7 3.87 -3.00 1.09; H8 4.89 -3.28 1.35; C9 2.71 -3.60 1.74; H10 2.82 -4.24 2.62; C11 1.59 -2.62 1.65; H12 0.91 -2.49 2.50; Ir(s) -0.07 0.32 -1.36; Ir(s) -1.42 -1.44 0.02; Ir(s) 2.36 1.13 -0.60; Ir(s) 2.07 -1.46 -1.38; Ir(s) 4.57 -0.55 -0.64; Ir(s) 4.20 -3.19 -1.34; Ir(s) 2.67 -4.99 0.07; Ir(s) 0.53 -3.33 0.00"}, "run_times": ["a search for a fragment's poses with the learned potential PET-MAD (84 atoms): 948 s on 16 vCPUs (Intel Xeon).", "relaxations with a learned potential, and not DFT (84 atoms): 23 s on one shared H100.", "rev-vdW-DF2 relaxation of a slab, 4 runs (72 to 84 atoms): 37 to 97 s each on 16 vCPUs (AMD EPYC).", "rev-vdW-DF2 single point on a slab, with a search for lower electronic states, 3 runs (72 to 84 atoms): 23 to 533 s each on 16 vCPUs (AMD EPYC, Intel Xeon).", "r²SCAN+rVV10 single point on a slab, with a search for lower electronic states, 2 runs (72 to 84 atoms): 120 to 157 s each on 16 vCPUs (AMD EPYC).", "optB88-vdW single point on a slab, with a search for lower electronic states, 2 runs (72 to 84 atoms): 48 to 76 s each on 16 vCPUs (AMD EPYC).", "RPBE single point on a slab, with a search for lower electronic states, 2 runs (72 to 84 atoms): 37 to 52 s each on 16 vCPUs (AMD EPYC).", "rev-vdW-DF2 force constants of an adsorbate by finite differences in the DFT code, 2 runs (84 atoms): 627 to 2,718 s each on 16 vCPUs (AMD EPYC, Intel Xeon)."]}